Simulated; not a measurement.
{"property": "how strain changes a hop's barrier", "host": "fluorite-type CaF2", "formula": "CaF2", "defect": "an interstitial B", "symbol": "B_i", "method": "Plane-wave PAW DFT, in a supercell of 120 sites with one k-point away from Γ, Gaussian smearing of 0.01 eV and no symmetry, at 0 K and without vibrations, dispersion or spin–orbit coupling. The starts are the lowest form and the highest saddle of the lowest path for long-range travel that a search with elastic bands had found in r²SCAN, without strain and with an older build. r²SCAN relaxed the atoms to 0.005 eV/Å without strain, and to 0.01 at each strain of the series. The saddle, to twice those forces, came from a minimum-mode search that tested its curvature and order once but not its ends, and was mostly followed by relaxations across that mode and our own Newton steps along it. HSE06 and PBEsol each moved the atoms again, without strain. Each method has its own lattice and elastic constants, and its cutoff's middle is 570 eV in r²SCAN, 510 eV in HSE06 and 510 eV in PBEsol. Each relaxed cell was searched for lower electronic states, with an open shell's net spin held. A strained one starts from the unstrained structure and magnetic order, so another form may come lower under strain. Dipoles come from the stress less the perfect supercell's, averaged over the defect's own symmetry. Charged formation energies have Kumagai and Oba's correction, with r²SCAN's static permittivity and its slope in the strain. Their dipoles take the band edge's own slope, in place of the program's estimated offset. A barrier is a plain difference of energies.", "known_error": "This kind missed its check against measurements. The main methods missed five measured migration volumes, all small, by 93% of their mean size on average. Only one was in a host with a gap, germanium, where r²SCAN has the right sign but over twice the size. No saddle's anisotropy was checked. A migration volume can depend on the supercell's size, mostly in oxides and Ge. In r²SCAN a larger supercell changed 13 of 77 migration volumes by over 10% and 0.5 Å³, with a median of 19% among those. Ten of them were among the 32 in oxides, and two among the five in Ge.", "definitions": "Strain and stress are positive in tension. The conventional cell's a lies along x and its b in the plane of x and y, and tensors are listed as xx, yy, zz, yz, xz and xy. The elastic dipole is minus the formation energy's slope in the strain, with the atoms' chemical potentials fixed. The relaxation volume is that energy's slope in the pressure, where 1 Å³ is 6.24 meV/GPa. It's the crystal's change of volume at a fixed number of sites. An atom's listed neighbours are only its nearest, and may leave out bonds that are over about a tenth longer. A charged defect's values depend on where its electrons go, and have the Fermi level tied to the valence band's top unless they name the conduction band. Where a strain splits either edge, dipoles and slopes take its mean. The barrier is the saddle's energy over the lowest form's, which needn't lie beside it, and leaves out the defect's formation. The migration dipole is the saddle's less the mean over the lowest form's orientations, and a positive migration volume means that pressure raises the barrier. Under biaxial strain the crystal is a film on the named plane with a free face, and under uniaxial stress a bar along the named direction with free sides, both by linear elasticity. Slopes are for the printed orientation under each equivalent plane or direction. The series takes at each sign the one that lowers the energy most, as if the defect could turn, and does so for the form and the saddle separately, so it gives the easiest copy of this hop, which needn't be enough for long-range travel. The barrier's slopes hold only while a strain splits the lowest form's orientations by less than kT.", "notes": ["Another saddle on the path lay within 0.15 eV of this one, and could become the highest under strain.", "This charge needn't be the stable one at a given Fermi level.", "All the methods share a supercell and k-point that needn't have the host's symmetry. Where an unpaired electron has nearly equal orbitals to choose from, that can pick one or turn the dipole."], "host_crystal": {"space_group": "Fm-3m", "a_b_c_Å": {"r²SCAN": [5.438, 5.438, 5.438], "HSE06": [5.468, 5.468, 5.468], "PBEsol": [5.42, 5.42, 5.42]}, "volume_per_atom_Å3": {"r²SCAN": 13.4, "HSE06": 13.62, "PBEsol": 13.27}, "bulk_modulus_GPa": {"r²SCAN": 89, "HSE06": 83, "PBEsol": 86}, "elastic_constants_in_r²SCAN_GPa": {"C11": 172, "C12": 48, "C44": 35}, "band_gap_eV": {"r²SCAN": 8.03, "HSE06": 9.34, "PBEsol": 7.24}, "gap_under_pressure_meV_per_GPa": {"r²SCAN": 67.1, "HSE06": 76.0, "PBEsol": 67.5}}, "lowest_form": {"charge": -1, "net_spin_μB": 2, "structure_in_r²SCAN": {"point_group_within_0.04_Å": "3m", "in_words": "One B has 1 F at 1.48 Å and 4 Ca at 2.45 to 2.46 Å, and lies on a site of F, which in the perfect crystal has 4 neighbours at a mean 2.35 Å. One F lies between the sites, with 1 B at 1.48 Å and 3 Ca at 2.49 Å. The largest moments, in μB, are 0.97 on B, 0.18 on Ca, 0.18 on Ca and 0.18 on Ca.", "nearest_atoms_Å": ["F 0.43 0.43 0.43", "B -0.43 -0.43 -0.43", "Ca -1.84 -1.84 -1.84", "Ca 0.93 -1.96 0.92", "Ca -1.96 0.92 0.92", "Ca 0.93 0.92 -1.96"]}, "Bader_charges_and_volumes_in_r²SCAN": "B -0.42 e and 19.0 Å³; F -0.89 e and 11.0 Å³; the perfect host's Ca +1.69 e and 11.3 Å³; the perfect host's F -0.85 e and 14.4 Å³", "elastic_dipole_eV": {"r²SCAN": [12.7, 12.7, 12.7, -1.6, -1.6, -1.6], "HSE06": [12.7, 12.7, 12.7, -1.6, -1.6, -1.6], "PBEsol": [12.2, 12.2, 12.2, -1.6, -1.6, -1.6]}, "relaxation_volume_Å3": {"r²SCAN": 22.7, "HSE06": 24.4, "PBEsol": 22.5}, "relaxation_volume_with_the_Fermi_level_at_the_conduction_band_Å3": {"r²SCAN": 12.0, "HSE06": 12.2, "PBEsol": 11.7}}, "saddle": {"charge": -1, "net_spin_μB": 2, "structure_in_r²SCAN": {"point_group_within_0.04_Å": "m", "in_words": "One B has 1 F at 2.10 Å, 2 Ca at 2.36 to 2.41 Å, 1 F at 2.37 Å and 2 Ca at 2.70 Å, and lies 0.66 Å from a site of F, which in the perfect crystal has 4 neighbours at a mean 2.35 Å. One F lies between the sites, with 1 B at 2.37 Å, 3 Ca at 2.38 to 2.46 Å, 3 F at 2.44 to 2.47 Å and 4 F at 2.63 to 2.79 Å. The host's other largest moves are Ca by 0.44 Å, Ca by 0.33 Å, F by 0.30 Å and F by 0.30 Å. The largest moments, in μB, are 1.13 on B, 0.23 on Ca, 0.14 on Ca and 0.10 on Ca.", "nearest_atoms_Å": ["F 0.55 0.89 -0.55", "B -0.55 -0.89 0.55", "F -0.77 -2.96 0.77", "Ca 1.07 -1.46 -1.07", "Ca 0.79 1.08 1.81", "Ca -1.82 1.08 -0.79", "Ca -2.18 -1.63 2.18", "F -0.68 2.59 0.68", "F 2.42 -0.29 0.55", "F -0.57 -0.28 -2.42", "F -0.63 2.56 -2.21", "F 2.21 2.56 0.63", "F 2.33 -0.15 -2.34", "F 2.14 2.54 -2.14"]}, "Bader_charges_and_volumes_in_r²SCAN": "B -0.61 e and 20.0 Å³; F -0.82 e and 11.4 Å³", "elastic_dipole_eV": {"r²SCAN": [14.6, 8.1, 14.6, -0.1, -4.5, 0.1], "HSE06": [14.8, 8.2, 14.8, -0.3, -4.6, 0.3], "PBEsol": [14.1, 7.6, 14.1, 0.0, -4.3, 0.0]}, "relaxation_volume_Å3": {"r²SCAN": 22.3, "HSE06": 24.2, "PBEsol": 22.1}, "relaxation_volume_with_the_Fermi_level_at_the_conduction_band_Å3": {"r²SCAN": 11.5, "HSE06": 12.0, "PBEsol": 11.3}}, "hop": {"largest_moves_between_its_ends": "B by (-0.1, -1.1, 0.1) Å", "barrier_eV": {"r²SCAN": 1.08, "HSE06": 1.17, "PBEsol": 1.13}, "migration_dipole_eV": {"r²SCAN": [2.0, -4.6, 2.0, -0.1, -4.5, 0.1], "HSE06": [2.1, -4.5, 2.1, -0.3, -4.6, 0.3], "PBEsol": [1.9, -4.5, 1.9, 0.0, -4.3, 0.0]}, "migration_volume_Å3": {"r²SCAN": -0.4, "HSE06": -0.2, "PBEsol": -0.4}, "slopes_of_the_barrier": {"meV_per_%_of_biaxial_strain": {"(0 0 1), (1 0 0)": {"r²SCAN": 37, "HSE06": 35, "PBEsol": 37}, "(0 1 0)": {"r²SCAN": -66, "HSE06": -66, "PBEsol": -63}}, "meV_per_%_of_strain_under_uniaxial_stress": {"[1 1 0], [0 1 -1]": {"r²SCAN": 8, "HSE06": 5, "PBEsol": 9}, "[1 -1 0], [0 1 1]": {"r²SCAN": 12, "HSE06": 13, "PBEsol": 10}, "[1 0 -1]": {"r²SCAN": -83, "HSE06": -86, "PBEsol": -80}, "[1 0 1]": {"r²SCAN": 48, "HSE06": 52, "PBEsol": 47}}}, "classical_rates_with_an_assumed_prefactor_of_1e13_per_s": {"at_400_°C": {"log10_of_hops_per_s": {"r²SCAN": 4.9, "HSE06": 4.3, "PBEsol": 4.6}, "factor_at_1_GPa_of_pressure": {"r²SCAN": 1.0, "HSE06": 1.0, "PBEsol": 1.0}, "range_of_the_methods_in_decades": 0.7}}}, "agreement_of_the_methods": "Each of the defect's volumes and slopes has 3 methods. Of the 10 that aren't close to zero, they agree on every sign, and their range is a median 7% of the largest size.", "series_in_r²SCAN": {"hydrostatic_pressure": {"volume_change_%": [-1.5, 0.0, 1.5], "pressure_GPa": [1.39, 0.0, -1.29], "lowest_form": {"mean_distance_from_B_to_its_1_nearest_F_Å": [1.477, 1.477, 1.477]}, "saddle": {"mean_distance_from_B_to_its_1_nearest_F_Å": [2.087, 2.095, 2.1]}, "barrier_eV": [1.077, 1.081, 1.083]}, "biaxial_strain_on_(0 0 1)_unless_another_is_named": {"strain_%": [-2.0, -1.0, 0.0, 1.0, 2.0], "stress_GPa": [-4.1, -1.99, 0.0, 1.87, 3.64], "volume_change_per_unit_strain": 1.44, "lowest_form": {"mean_distance_from_B_to_its_1_nearest_F_Å": [1.479, 1.478, 1.477, 1.477, 1.477]}, "saddle": {"plane": ["(0 0 1)", "(0 0 1)", null, "(0 1 0)", "(0 1 0)"], "mean_distance_from_B_to_its_1_nearest_F_Å": [2.11, 2.102, 2.095, 2.109, 2.126]}, "barrier_eV": [0.996, 1.041, 1.081, 1.013, 0.942]}, "uniaxial_stress_along_[1 1 0]_unless_another_is_named": {"strain_%": [-1.0, 0.0, 1.0], "stress_GPa": [-1.04, 0.0, 1.02], "volume_change_per_unit_strain": 0.38, "lowest_form": {"direction": ["[1 1 0]", null, "[1 -1 0]"], "mean_distance_from_B_to_its_1_nearest_F_Å": [1.476, 1.477, 1.475]}, "saddle": {"direction": ["[1 0 1]", null, "[1 0 -1]"], "mean_distance_from_B_to_its_1_nearest_F_Å": [2.104, 2.095, 2.11]}, "barrier_eV": [1.057, 1.081, 1.023]}}, "run_times": ["r²SCAN relaxation and search for lower states of the perfect supercell, in the DFT code (120 atoms): 142 s on 8 vCPUs (AMD EPYC).", "r²SCAN relaxation and search for lower states, in the DFT code (121 atoms): 271 s on 8 vCPUs (AMD EPYC 9755).", "r²SCAN relaxations and searches for lower states under strain of the perfect supercell, in the DFT code, 7 runs (120 atoms): 189 to 493 s each on 8 vCPUs (AMD EPYC, Intel Xeon).", "r²SCAN relaxations and searches for lower states under strain, in the DFT code (121 atoms): 1,631 s on 8 vCPUs (AMD EPYC 9755).", "r²SCAN saddle search and search for lower states, in the DFT code (121 atoms): 1,560 s on 8 vCPUs (AMD EPYC 9755).", "r²SCAN saddle searches and searches for lower states under strain, in the DFT code (121 atoms): 1,834 s on 8 vCPUs (AMD EPYC 9755).", "HSE06 relaxation and search for lower states of the perfect supercell, in the DFT code (120 atoms): 22 s on one H200.", "HSE06 relaxation and search for lower states, in the DFT code (121 atoms): 25 s on one H100.", "HSE06 saddle search and search for lower states, in the DFT code (121 atoms): 25 s on one H100.", "PBEsol relaxation and search for lower states of the perfect supercell, in the DFT code (120 atoms): 75 s on 8 vCPUs (AMD EPYC).", "PBEsol relaxation and search for lower states, in the DFT code (121 atoms): 136 s on 8 vCPUs (AMD EPYC 9755).", "PBEsol saddle search and search for lower states, in the DFT code (121 atoms): 202 s on 8 vCPUs (AMD EPYC 9755)."]}